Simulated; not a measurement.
{"formula": "LaRh2SnP", "space_group": "P4/nmm", "property": "Mössbauer parameters", "of": {"nucleus": "119Sn"}, "method": {"name": "r²SCAN", "program": "dft", "known_error": "In our tests its isomer shifts missed 27 measured ones by 0.12 mm/s on average, and its splittings were typically a quarter off, and too large for tin(II)."}, "notes": ["The parameters are for atoms at rest. Velocities are for the γ ray of 23.87 keV. The splitting has the sign of eQVzz, for the excited level's tabulated quadrupole moment Q of −132 mb (Stone, IAEA, INDC(NDS)-0833, 2021).", "The isomer shift is against CaSnO₃ or SnO₂, from the density at the nucleus by a straight line that is fitted to the measured shifts of 27 sites. How well it ranks similar crystals hasn't been tested.", "Spin–orbit coupling is left out, which can move the gradients at and beside Sn. In our tests it moved some heavy elements' by next to nothing, and Bi's in Bi₂Se₃ by over half."], "structure": {"origin_choice": 2, "cell": {"a": 4.182, "c": 10.822}, "sites": [["La", "2c", 0.25, 0.25, 0.2325], ["Rh", "2a", 0.75, 0.25, 0], ["Rh", "2c", 0.25, 0.25, 0.6661], ["Sn", "2b", 0.75, 0.25, 0.5], ["P", "2c", 0.25, 0.25, 0.8783]], "relaxed_in": "r²SCAN", "starting_structure": "a calculated one from the Open Quantum Materials Database"}, "values": {"sites": {"Sn": {"isomer_shift_mm_per_s": 1.67, "quadrupole_splitting_mm_per_s": 1.03, "Vzz_1e21_V_per_m2": -12.4, "asymmetry": 0, "Vzz_axis": "along c"}}}, "ground_state": {"method": "r²SCAN", "program": "dft", "energy_above_hull_meV_per_atom": 20, "magnetic_order": "none"}, "notes_on_the_results": {"notes": ["By Löwdin's projections, Sn's valence shell holds 1.30 s and 2.77 p electrons, of which the p orbital along the axis of Vzz holds 1.04 electrons, and the two across it 0.86 each on average. These counts move charge from anions to cations, so they compare only between sites with like neighbours, and to about 0.03 electron. In our tests an imbalance of under 0.2 electron followed the gradient poorly. In a few test crystals an s electron was worth about +3.6 mm/s of shift, and a p electron −0.4."]}, "run_times": {"this_property": ["r²SCAN single point with electric field gradients (10 atoms, 2,000 k-points): 21 s on 16 vCPUs (AMD EPYC).", "r²SCAN single point with electric field gradients (10 atoms, 968 k-points): 31 s on 4 vCPUs (AMD EPYC).", "r²SCAN single point (10 atoms, 432 k-points): 25 s on 4 vCPUs (AMD EPYC).", "Together these used 9.3 vCPU-minutes."]}}